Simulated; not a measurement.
{"formula": "Ta3W13", "space_group": "Amm2", "property": "optical response and colour of a metal", "method": {"name": "r²SCAN", "program": "dft", "known_error": "In our tests on 21 metals, its reflectance near 633 nm missed the measured one by 4 percentage points in the median, but by 19 to 28 in copper, TiN and AuAl₂, and in an earlier test by 38 in VN."}, "notes": ["The spectrum is that of independent particles, without local fields or spin–orbit coupling. The free electrons' damping isn't calculated, but taken as 0.1 eV. The transitions between bands are smeared by 0.1 eV, and their lifetimes, which would smooth peaks and dips, are left out.", "A reflectance is a flat surface's at normal incidence, and the colour is that of its mirror reflection in daylight. They and ε are means over polarisations. The film is free-standing and has that mean ε, and the sunlight is AM1.5G. The sphere is far smaller than the wavelength, and a value for a range is a mean over photon energy.", "The lowest plasmon is taken as the first energy at which ε₁ rises through zero with an ε₂ under 2, or under 5 if that zero is sharp."], "structure": {"cell": {"a": 6.374, "b": 9.018, "c": 9.025}, "sites": [["Ta", "2a", 0, 0, 0], ["Ta", "4c", 0.2514, 0, 0.2543], ["W", "2a", 0, 0, 0.5055], ["W", "2b", 0.5, 0, 0.0008], ["W", "2b", 0.5, 0, 0.5057], ["W", "4c", 0.2513, 0, 0.7515], ["W", "4d", 0, 0.2479, 0.753], ["W", "4e", 0.5, 0.2476, 0.7531], ["W", "8f", 0.2512, 0.249, 0.5028]], "relaxed_in": "r²SCAN", "starting_structure": "a calculated one from the Alexandria database"}, "values": {"unscreened_plasma_energy_of_free_electrons_eV": 6.16, "least_unscreened_plasma_energy_over_polarisations_eV": 6.09, "polarisation_of_plasmon_and_onset": "none, as they are those of the mean ε", "lowest_plasmon_eV": null, "interband_onset_eV": null, "reflectance_percent": {"450 nm": 52, "550 nm": 54, "633 nm": 58, "650 nm": 58}, "permittivity_at_633_nm": {"ε1": -0.94, "ε2": 25}, "interband_ε2": {"0.5 eV": 35, "0.75 eV": 25, "1 eV": 29, "1.25 eV": 31, "1.5 eV": 30, "2 eV": 24, "3 eV": 20, "5 eV": 19}, "plasmonic_quality_−ε1/ε2_at_633_nm": 0.04, "colour_CIELAB": {"L*": 79, "a*": 1, "b*": 3, "C*": 3}, "sunlight_absorbed_by_an_opaque_piece_percent": 38, "daylight_through_a_10_nm_film_percent": 19, "width_of_hyperbolic_range_eV": 0.0, "absorption_of_a_small_sphere_in_water_um2_per_um3": {"400 to 700 nm": 11, "700 to 1350 nm": 4.5}, "mean_interband_ε2_from_800_to_2500_nm": 29}, "ground_state": {"method": "r²SCAN", "program": "dft", "energy_above_hull_meV_per_atom": 11, "magnetic_order": "none"}, "notes_on_the_results": {"notes": ["The free electrons' plasma energy is 6.16 eV (6.2 along a, 6.1 along b and 6.2 along c). The mean ε₁ first rises through zero at 2.09 eV, but with an ε₂ of 23 that is too damped to count as a plasmon. The mean ε has no plasmon up to 24 eV.", "Up to 8 eV, the mean ε₂ of the transitions between bands has local peaks of 31 at 1.2 eV and 24 at 5.4 eV. It is already over 1 at 0.3 eV, the lowest energy that is looked at, so no onset is given.", "The absorption of a small sphere of it in water has no strong, clear peak between 0.5 and 5 eV, but rises to 24 μm² per μm³ by 5 eV. The sphere's plasmon needs ε₁ near −3.5 and a small ε₂."]}, "run_times": {"this_property": ["r²SCAN single point with independent-particle optics (16 atoms, 250 k-points, 270 bands, k·p interpolation between the k-points): 2.1 min on 16 vCPUs (AMD EPYC)."]}}